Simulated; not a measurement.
{"formula": "Mg2AsPO7", "space_group": "Cm", "property": "orbital make-up of the electronic states", "method": {"name": "r²SCAN, with Löwdin's projections of the states", "program": "our DFT code", "known_error": "In our tests on 61 crystals, our DFT code and VASP agreed within 0.05 eV on a centre and 1 point on a share nine times in ten, but another choice of orbitals often changes a share by 10 to 60% of itself, and typically moves a centre by 0.1 eV, or by 0.3 for an early metal's d and 0.7 for a metal's p."}, "notes": ["Our DFT code projects the states on free atoms' orbitals, made orthogonal by Löwdin's method, and our own script averages over energy, so counts and shares are approximate.", "A shell's centre is the mean energy of the middle 80% of its filled states, over all its element's atoms, and its marks are the means around their 10% and 90% points. Its count includes its share of the bonds, so a formally empty shell has one too.", "What a shell has below the lowest energy that is counted, as in the 2s bands of N, O and F, is left out, so its count can be short.", "Energies are from the valence-band top, and states are counted down to −12 eV, or −17 for As 4s. A shell may have gaps between its marks, so its centre is a mean and needn't be a level. Weight in a distant band can pull a mark far out, and the centre too.", "The shares of the highest filled and the lowest empty state are means over any states that are degenerate with them. Those within 0.3 eV can differ, since a flatter band nearby can outweigh that state.", "The remaining notes are on the crystal's structure and ground state.", "The gap in r²SCAN is typically 20 to 30% too narrow, by our tests."], "caution": "Some of these results are doubtful; see the notes after them.", "values": {"filled_shells": {"As 4s": {"electrons_per_atom": 0.5, "centre_eV": -8.86, "lower_mark_eV": -10.3, "upper_mark_eV": -6.1}, "As 4p": {"electrons_per_atom": 1.2, "centre_eV": -5.19, "lower_mark_eV": -8.5, "upper_mark_eV": -2.8}, "P 3p": {"electrons_per_atom": 1.1, "centre_eV": -5.04, "lower_mark_eV": -8.1, "upper_mark_eV": -2.6}, "O 2p": {"electrons_per_atom": 5.1, "centre_eV": -2.59, "lower_mark_eV": -6.3, "upper_mark_eV": -0.5}}, "shares_within_0.3_eV_of_the_valence_band_top_percent": {"O 2p": 99, "the rest": 1}, "shares_within_0.3_eV_of_the_conduction_band_bottom_percent": {"As 4s": 23, "O 2p": 18, "P 3p": 1, "the rest": 58}, "shares_of_the_highest_filled_state_percent": {"O 2p": 99, "the rest": 1}, "shares_of_the_lowest_empty_state_percent": {"As 4s": 22, "O 2p": 15, "P 3p": 1, "the rest": 63}}, "structure": {"cell": {"a": 6.47, "b": 8.403, "c": 4.658, "beta": 103.44}, "sites": [["Mg", "4b", 0, 0.1895, 0], ["As", "2a", 0.2641, 0, 0.6014], ["P", "2a", 0.7204, 0, 0.4131], ["O", "2a", 0.1172, 0, 0.2572], ["O", "2a", 0.5204, 0, 0.5487], ["O", "2a", 0.8999, 0, 0.6963], ["O", "4b", 0.2201, 0.35, 0.2286], ["O", "4b", 0.2612, 0.1672, 0.7937]], "relaxed_in": "r²SCAN", "starting_structure": "a calculated one from the Open Quantum Materials Database"}, "ground_state": {"method": "r²SCAN", "program": "our DFT code", "energy_above_hull_meV_per_atom": 7, "magnetic_order": "none"}, "notes_on_the_results": {"notes": ["The rest of the states lies in shells that aren't named, such as most elements' outer s, or in no orbital, as between the atoms. At the conduction-band bottom it is so large that the named shells are a poor description. Most metals' empty p shells aren't projected on, so their neighbours' counts and shares take in part of that weight."]}, "run_times": {"this_property": ["Our DFT code, r²SCAN single point with density of states (11 atoms, 150 k-points, 1,452-point k-mesh for the density of states): 22 s on 16 vCPUs (AMD EPYC)."]}}